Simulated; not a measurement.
{"formula": "Cs2K3NpO6", "space_group": "C2/m", "property": "orbital make-up of the electronic states", "method": {"name": "r²SCAN, with Löwdin's projections of the states", "program": "our DFT code", "known_error": "In our tests on 61 crystals, our DFT code and VASP agreed within 0.05 eV on a centre and 1 point on a share nine times in ten, but another choice of orbitals often changes a share by 10 to 60% of itself, and typically moves a centre by 0.1 eV, or by 0.3 for an early metal's d and 0.7 for a metal's p."}, "notes": ["Our DFT code projects the states on free atoms' orbitals, made orthogonal by Löwdin's method, and our own script averages over energy, so counts and shares are approximate.", "A shell's centre is the mean energy of the middle 80% of its filled states, over all its element's atoms, and its marks are the means around their 10% and 90% points. Its count includes its share of the bonds, so a formally empty shell has one too.", "What a shell has below the lowest energy that is counted, as in the 2s bands of N, O and F, is left out, so its count can be short.", "Energies are from the valence-band top, and states are counted down to −12 eV, or −17 for Cs 5p and K 3p. A shell may have gaps between its marks, so its centre is a mean and needn't be a level. Weight in a distant band can pull a mark far out, and the centre too.", "In reality the 5f states of Np are much changed by spin–orbit coupling and by correlation, which are left out, so their figures are only a rough guide.", "The shares of the highest filled and the lowest empty state are means over any states that are degenerate with them. Those within 0.3 eV can differ, since a flatter band nearby can outweigh that state.", "The rest of the states lies in shells that aren't named, such as most elements' outer s, or in no orbital, as between the atoms. Most metals' empty p shells aren't projected on, so their neighbours' counts and shares take in part of that weight.", "The empty d shell of Cs isn't projected on, so the other atoms' shares take in part of that weight.", "The d shell of Np is wide enough to take in part of the neighbours' states, so its weight in the filled states can be too high.", "These states are calculated without spin–orbit coupling, which would split Cs 5p.", "The remaining notes are on the crystal's structure and ground state.", "Where empty 5f levels set the gap, that in r²SCAN can be far narrower than a hybrid functional's, and we haven't tested it against measurement.", "With spin–orbit coupling a gap in r²SCAN is usually too narrow, so it needn't be nearer the real one than the gap without."], "structure": {"cell": {"a": 7.01, "b": 12.246, "c": 6.375, "beta": 112.76}, "sites": [["Cs", "4g", 0, 0.1693, 0], ["K", "2c", 0, 0, 0.5], ["K", "4h", 0, 0.3495, 0.5], ["Np", "2b", 0, 0.5, 0], ["O", "4i", 0.326, 0, 0.189], ["O", "8j", 0.1847, 0.3832, 0.209]], "relaxed_in": "r²SCAN", "starting_structure": "a calculated one from the Alexandria database"}, "values": {"filled_shells": {"Cs 5p": {"electrons_per_atom": 5.9, "centre_eV": -7.37, "lower_mark_eV": -7.6, "upper_mark_eV": -6.5}, "K 3p": {"electrons_per_atom": 6.0, "centre_eV": -12.7, "lower_mark_eV": -13.0, "upper_mark_eV": -12.5}, "Np 6d": {"electrons_per_atom": 1.8, "centre_eV": -2.53, "lower_mark_eV": -3.5, "upper_mark_eV": -2.2}, "Np 5f": {"electrons_per_atom": 3.5, "centre_eV": -1.6, "lower_mark_eV": -2.0, "upper_mark_eV": -0.5}, "O 2p": {"electrons_per_atom": 4.8, "centre_eV": -1.42, "lower_mark_eV": -2.7, "upper_mark_eV": -0.2}}, "shares_within_0.3_eV_of_the_valence_band_top_percent": {"O 2p": 84, "Np 5f": 6, "the rest": 10}, "shares_within_0.3_eV_of_the_conduction_band_bottom_percent": {"Np 5f": 100}, "shares_of_the_highest_filled_state_percent": {"O 2p": 84, "Np 5f": 6, "the rest": 11}, "shares_of_the_lowest_empty_state_percent": {"Np 5f": 99}}, "ground_state": {"method": "r²SCAN", "program": "our DFT code", "energy_above_hull_meV_per_atom": 30, "magnetic_order": "none"}, "notes_on_the_results": {"notes": ["The highest energy at which Cs 5p holds most of the states is −6.89 eV, and the next band begins 4.00 eV above that. The highest energy at which K 3p holds most of the states is −12.29 eV, and the next band begins 4.55 eV above that."]}, "run_times": {"this_property": ["Our DFT code, r²SCAN single point with density of states (12 atoms, 5×5×5 k-mesh, 10×10×10 k-mesh for the density of states): 47 s on 16 vCPUs (Intel Xeon)."]}}